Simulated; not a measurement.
{"formula": "PrZn5", "space_group": "P6/mmm", "property": "electric field gradients and quadrupole couplings", "method": {"name": "r²SCAN", "program": "our DFT code", "known_error": "In our tests on 74 crystals, 83 quadrupole couplings of various elements lay typically 10% from the measured ones, and within 25% four times in five, though small ones can be far off."}, "notes": ["The gradients are for atoms at rest. Vzz is the tensor's principal value of largest size. A coupling is the size of eQVzz/h, for the isotope's tabulated quadrupole moment Q (Stone, IAEA, INDC(NDS)-0833, 2021). A site's number counts its element's sites in the structure's order.", "In our tests on five metals of lanthanides with 4f in the core, each relaxed in both codes, our DFT code's and VASP's gradients at atoms other than the lanthanide and Pt differed by up to a quarter, and small ones and their asymmetries by more.", "Any hyperfine field from the 4f moments of Pr is left out.", "The remaining notes are on the crystal's structure and ground state.", "Pr is calculated as trivalent, with its 4f electrons held in the core, so their moment and levels are left out. Its PAW file is pslibrary's, regenerated with an added f projector that was set by agreement with VASP."], "caution": "Some of these results are doubtful; see the notes after them.", "values": {"sites": {"Pr": {"Vzz_1e21_V_per_m2": null}, "Zn1": {"Vzz_1e21_V_per_m2": -3.3, "asymmetry": 0.0, "Vzz_axis": "along c", "isotope": "67Zn", "quadrupole_coupling_size_MHz": 9.74, "highest_NQR_line_MHz": 2.92}, "Zn2": {"Vzz_1e21_V_per_m2": 1.15, "asymmetry": 0.39, "Vzz_axis": "at right angles to c", "isotope": "67Zn", "quadrupole_coupling_size_MHz": 3.38, "highest_NQR_line_MHz": 0.986}}}, "structure": {"cell": {"a": 5.378, "c": 4.175}, "sites": [["Pr", "1a", 0, 0, 0], ["Zn", "2c", "1/3", "2/3", 0], ["Zn", "3g", 0.5, 0, 0.5]], "relaxed_in": "r²SCAN", "starting_structure": "a calculated one from the Materials Project"}, "ground_state": {"method": "r²SCAN", "program": "our DFT code", "energy_above_hull_meV_per_atom": 0, "magnetic_order_without_4f_moments": "none"}, "notes_on_the_results": {"notes": ["In 10²¹ V/m², Vzz comes out as +0.44 (asymmetry 0.00) at Pr. That isn't given as a value, since the 4f electrons are frozen as a round shell, which leaves out their own gradient.", "At Zn2, a coarser mesh of k-points changes the gradient by 5%.", "The remaining notes are on the crystal's structure and ground state.", "Learned potentials relaxed some other structures of this formula and put them higher, and DFT didn't calculate them, so one may still be lower."]}, "run_times": {"this_property": ["Our DFT code, r²SCAN single point with electric field gradients, 2 runs (6 atoms): 22 s (2,160 k-points) and 32 s (4,500 k-points) on 4 vCPUs (AMD EPYC)."]}}